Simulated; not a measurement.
{"formula": "SmOBr", "space_group": "P4/nmm", "property": "dielectric response", "method": {"name": "r²SCAN perturbation theory for the field, and r²SCAN+rVV10 finite displacements for the vibrations, at 0 K", "program": "our DFT code", "known_error": "In our tests against measurements, in r²SCAN, electronic permittivities of main-group and closed-shell compounds were typically 4% too high (65 crystals), and static ones under 20 were 4% off (85, mostly measured at room temperature); in oxides with 4f in the core, three electronic ones were within 7% and four static ones under 30 were 1 to 22% off."}, "notes": ["The indices and the reflectance, at normal incidence, hold well below the gap and above the vibrations, and the polarisability is by Clausius and Mossotti's relation. A single permittivity is a mean over directions, and the single index and the reflectance follow from the mean electronic permittivity. The principal indices are listed lowest first, and the birefringence is their spread.", "Tensors have x along a and y in the plane of a and b, and a Born tensor is that of the atom at its site's listed position, with a row for each direction of the field.", "The listed frequencies are harmonic, at Γ and transverse, with each degenerate set given once. Stability away from Γ wasn't calculated.", "The remaining notes are on the crystal's structure and ground state.", "Sm is calculated as trivalent, with its 4f electrons held in the core, so their moment and levels are left out. Its PAW file is pslibrary's, regenerated with an added f projector that was set by agreement with VASP.", "Sm's empty 4f level may really lie below the conduction band, and narrow the gap.", "The gap in r²SCAN+rVV10 is usually too narrow, unless a real 4f level lies inside it."], "structure": {"origin_choice": 2, "cell": {"a": 3.94, "c": 7.909}, "sites": [["Sm", "2c", 0.25, 0.25, 0.1479], ["O", "2a", 0.75, 0.25, 0], ["Br", "2c", 0.25, 0.25, 0.6531]], "relaxed_in": "r²SCAN+rVV10", "starting_structure": "a measured one from the Crystallography Open Database"}, "values": {"static_permittivity": 11.7, "electronic_permittivity": 4.19, "ionic_permittivity": 7.54, "refractive_index": 2.05, "principal_refractive_indices": [1.973, 2.083, 2.083], "birefringence": 0.11, "reflectance_below_the_gap": 0.118, "electronic_polarisability_Å3_per_formula_unit": 7.55, "static_permittivity_tensor": [[13.8, 0, 0], [0, 13.8, 0], [0, 0, 7.59]], "electronic_permittivity_tensor": [[4.34, 0, 0], [0, 4.34, 0], [0, 0, 3.89]], "born_charges_e": [{"site": "Sm", "mean": 3.96, "tensor": [[4.32, 0, 0], [0, 4.32, 0], [0, 0, 3.24]]}, {"site": "O", "mean": -2.65, "tensor": [[-2.91, 0, 0], [0, -2.91, 0], [0, 0, -2.14]]}, {"site": "Br", "mean": -1.31, "tensor": [[-1.42, 0, 0], [0, -1.42, 0], [0, 0, -1.09]]}], "infrared_active_frequencies_cm-1": [87, 114, 368, 508], "permittivity_that_each_adds": [3.84, 0.89, 2.47, 0.34], "other_optical_frequencies_cm-1": [96, 126, 127, 196, 381, 516], "highest_polar_longitudinal_frequency_cm-1": 573}, "ground_state": {"method": "r²SCAN+rVV10", "program": "our DFT code", "energy_above_hull_meV_per_atom": 0, "magnetic_order_without_4f_moments": "none"}, "notes_on_the_results": {"notes": ["Of the 7.54 that the ions add to the mean permittivity, 3.84 comes from the vibration at 87 cm⁻¹ (kinetic energy 67% Br and 31% Sm), 2.47 from that at 368 cm⁻¹ (92% O) and 0.89 from that at 114 cm⁻¹ (67% Br and 33% Sm). The polar vibrations' mean frequency, weighted by what each adds and taken over inverse squares, is 112 cm⁻¹.", "The lowest optical vibration's kinetic energy is 67% Br and 31% Sm, and the highest one's 99% O.", "The structure's symmetry forbids piezoelectricity."]}, "run_times": {"this_property": ["Our DFT code, r²SCAN+rVV10 finite-difference Γ-point phonons with their ground state (6 atoms, 64 k-points): 4.1 min on 4 vCPUs (Intel Xeon).", "Our DFT code, r²SCAN DFPT permittivity and Born charges with their ground state (6 atoms, 64 k-points, 64-point k-mesh for the field's response in a reduced basis, 448-point k-mesh for the sum of the electric susceptibility): 60 s on 4 vCPUs (AMD EPYC).", "Together these used 20 vCPU-minutes."]}}